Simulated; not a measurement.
{"formula": "LaCO", "space_group": "C2/m", "property": "surface energy and band edges", "of": {"face": "(0 0 1)", "termination": "O, with La at 0.64 Å beneath it as cut"}, "method": {"name": "r²SCAN on a slab, with HSE06 for the band edges that are marked so", "program": "dft", "known_error": "In our tests on ten faces, ionisation energies were on average 0.4 eV off in HSE06 and 0.8 in r²SCAN, and up to 1.1 and 1.7 too low (MgO), and seven faces' affinities 0.3 and 0.4 eV off on average, and up to 0.9 and 1.2; the surface energy is untested."}, "notes": ["The band edges are the crystal's own, and leave out the face's states in the gap.", "The cut breaks 14.1 La–O (2.40 Å) bonds per nm², for the two new faces together.", "The slab is bare and stoichiometric. A learned potential (PET-OMat) chose its cut and starting positions, from which r²SCAN relaxed it, with its middle held. A reconstruction may have been missed.", "The remaining notes are on the crystal's structure and ground state.", "The gap in r²SCAN is typically 20 to 30% too narrow, by our tests."], "structure": {"cell": {"a": 7.087, "b": 4.003, "c": 7.351, "beta": 95.47}, "sites": [["La", "4i", 0.184, 0, 0.2077], ["C", "4i", 0.4594, 0, 0.5718], ["O", "4i", 0.1524, 0, 0.8794]], "relaxed_in": "r²SCAN", "starting_structure": "a calculated one from the Materials Project", "slab": {"atoms": 18, "thickness_A": 22.0, "surface_cell": {"a": 4.0, "b": 4.07, "gamma": 119.5}}}, "values": {"surface_energy_J_per_m2": 0.91, "ionisation_energy_eV": 5.43, "electron_affinity_eV": 2.04, "ionisation_energy_hse06_eV": 6.05, "electron_affinity_hse06_eV": 1.63, "gap_at_face_eV": 3.21, "empty_surface_states_below_conduction_bottom_eV": 0.19, "tensile_surface_stress_averaged_over_directions_N_per_m": 3.4, "outer_atoms_move_out_from_slab_middle_A": {"O": -0.11}}, "ground_state": {"method": "r²SCAN", "program": "dft", "energy_above_hull_meV_per_atom": 34, "magnetic_order": "none"}, "run_times": {"this_property": ["The learned potential PET-OMat, first guess at the structure, which DFT may not use (6 atoms): 13 s on 4 vCPUs (AMD EPYC).", "The learned potential PET-OMat, screening and relaxations of candidate slabs, 4 runs (at most 128 atoms): from 27 s (1 face) to 2.1 min (14 faces) on 16 vCPUs (Intel Xeon), summing to 3.8 min.", "r²SCAN relaxation in a fixed cell, 5 runs (cell with vacuum): from 10 s (18 atoms, 16 k-points, 2 steps) to 30 s (36 atoms, 9 k-points, 6 steps) on 16 vCPUs (AMD EPYC), summing to 1.8 min.", "r²SCAN relaxation in a fixed cell (12 atoms, 16 k-points, cell with vacuum, 7 steps): 17 s on 4 vCPUs (AMD EPYC).", "r²SCAN single point, 3 runs (cell with vacuum): from 12 s (30 atoms, 15 k-points) to 24 s (54 atoms, 9 k-points) on 16 vCPUs (AMD EPYC), summing to 54 s.", "r²SCAN single point, 9 runs: from 6 s (6 atoms, 100 k-points) to 39 s (36 atoms, 9 k-points, cell with vacuum) on 4 vCPUs (AMD EPYC), summing to 2.5 min.", "r²SCAN single point with band energies, 3 runs (cell with vacuum): from 12 s (18 atoms, 25 k-points, bands at 34 k-points) to 42 s (54 atoms, 9 k-points, bands at 20 k-points) on 16 vCPUs (AMD EPYC), summing to 91 s.", "r²SCAN single point with band energies, 2 runs (6 atoms, bands at 1 k-point): 5 s (50 k-points) and 7 s (75 k-points) on 4 vCPUs (AMD EPYC).", "HSE06 single point with band energies (6 atoms, 50 k-points, bands at 3 k-points): 10 s on 16 vCPUs (AMD EPYC).", "HSE06 single point, 3 runs (cell with vacuum): from 45 s (12 atoms, 9 k-points) to 8.5 min (36 atoms, 4 k-points) on 16 vCPUs (AMD EPYC), summing to 17 min.", "Together these used 6.9 vCPU-hours.", "These runs were for 3 cuts of its faces together."]}}